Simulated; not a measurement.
{"formula": "ZnScRhO4", "space_group": "Imma", "property": "electronic permittivity and Born charges", "method": {"name": "HSE06 perturbation theory, with the ions held, on the structure from r²SCAN", "program": "dft", "known_error": "In our tests of HSE06 on 19 crystals without moments, the electronic permittivity was typically 2% from the measured one, and at worst 35% too low."}, "notes": ["The indices and the reflectance, at normal incidence, hold well below the gap and above the vibrations, and the polarisability is by Clausius and Mossotti's relation. A single permittivity is a mean over directions, and the single index and the reflectance follow from the mean electronic permittivity. The principal indices are listed lowest first, and the birefringence is their spread.", "Tensors have x along a and y in the plane of a and b, and a Born tensor is that of the atom at its site's listed position, with a row for each direction of the field. An element's sites are numbered in the structure's order.", "The structure's stability wasn't tested in HSE06.", "The remaining notes are on the crystal's structure and ground state.", "The gap of an oxide of Zn, Cd, In or tetravalent Sn in r²SCAN is often half the real one."], "caution": "Some of these results are doubtful; see the notes after them.", "values": {"electronic_permittivity": 4.71, "refractive_index": 2.17, "principal_refractive_indices": [2.118, 2.134, 2.255], "birefringence": 0.137, "reflectance_below_the_gap": 0.136, "electronic_polarisability_Å3_per_formula_unit": 10.5, "electronic_permittivity_tensor": [[5.08, 0, 0], [0, 4.48, 0], [0, 0, 4.56]], "born_charges_e": [{"site": "Zn", "mean": 2.39, "tensor": [[2.13, 0, 0], [0, 2.68, 0], [0, 0, 2.36]]}, {"site": "Sc", "mean": 3.82, "tensor": [[3.49, 0, 0], [0, 4.15, 1.35], [0, 1.63, 3.8]]}, {"site": "Rh", "mean": 2.13, "tensor": [[3.03, 0, 0.18], [0, 1.59, 0], [0.2, 0, 1.77]]}, {"site": "O1", "mean": -2.04, "tensor": [[-2.29, 0, 0], [0, -2.26, 0.05], [0, -0.02, -1.58]]}, {"site": "O2", "mean": -2.13, "tensor": [[-2.04, 0, -0.09], [0, -1.96, 0], [0.03, 0, -2.38]]}]}, "structure": {"cell": {"a": 6.128, "b": 6.156, "c": 8.406}, "sites": [["Zn", "4e", 0, 0.25, 0.6168], ["Sc", "4a", 0, 0, 0], ["Rh", "4c", 0.25, 0.25, 0.25], ["O", "8h", 0, 0.0238, 0.2514], ["O", "8i", 0.2301, 0.25, 0.0042]], "relaxed_in": "r²SCAN", "starting_structure": "a calculated one from the Alexandria database"}, "ground_state": {"method": "r²SCAN", "program": "dft", "energy_above_hull_meV_per_atom": 5, "magnetic_order": "none"}, "notes_on_the_results": {"notes": ["Where the gap without exact exchange is narrow or closed, as it is here, HSE06's electronic permittivity can be far off."]}, "run_times": {"this_property": ["HSE06 single point (14 atoms, 4×4×4 k-mesh): 17 s on 16 vCPUs (AMD EPYC).", "HSE06 DFPT permittivity and Born charges with their ground state (14 atoms, 4×4×4 k-mesh, further k-points of its own for the field's response): 1.7 min on 16 vCPUs (AMD EPYC).", "Together these used 31 vCPU-minutes."]}}